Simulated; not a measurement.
{"formula": "Sc3NiIr2", "space_group": "Cmmm", "property": "Mössbauer parameters", "of": {"nucleus": "193Ir"}, "method": {"name": "r²SCAN", "program": "dft", "known_error": "These runs use's own PAW data, which differ from the ground state's."}, "notes": ["Spin–orbit coupling is left out, which can move the gradients at and beside Ir. In our tests it moved some heavy elements' by next to nothing, and Bi's in Bi₂Se₃ by over half."], "caution": "The crystal's structure or ground state is in some doubt; see the notes after the results.", "values": {"sites": {"Ir": {"isomer_shift_mm_per_s": 1.58, "quadrupole_splitting_mm_per_s": -1.17, "Vzz_1e21_V_per_m2": -7.55, "asymmetry": 0.2, "Vzz_axis": "along c"}}}, "structure": {"cell": {"a": 4.549, "b": 13.641, "c": 3.157}, "sites": [["Sc", "2a", 0, 0, 0], ["Sc", "4i", 0, 0.3347, 0], ["Ni", "2c", 0.5, 0, 0.5], ["Ir", "4j", 0, 0.1659, 0.5]], "relaxed_in": "r²SCAN", "starting_structure": "a calculated one from the Alexandria database"}, "ground_state": {"method": "r²SCAN", "program": "dft", "energy_above_hull_meV_per_atom": 16, "magnetic_order": "none"}, "notes_on_the_results": {"notes": ["The parameters are for atoms at rest. Velocities are for the γ ray of 73 keV. The splitting has the sign of eQVzz, for the ground level's tabulated quadrupole moment Q of +751 mb (Stone, IAEA, INDC(NDS)-0833, 2021).", "By Löwdin's projections in the DFT code, Ir's d orbitals hold 8.14 electrons, and dxy + dx²−y² − (dxz + dyz)/2 − dz² is +0.04, with z along the axis of Vzz. These counts move charge from anions to cations, so they compare only between sites with like neighbours, and to about 0.03 electron. A positive imbalance makes Vzz more positive, but uneven p orbitals, which aren't counted, often outweigh it.", "The isomer shift is against Ir metal, from the density at the nucleus by a straight line that is fitted to the measured shifts of 7 sites. So few sites make the known error itself unsure, and five of them are complex ions, which we calculated in salts of our own choice.", "The remaining notes are on the crystal's structure and ground state.", "Another structure of this formula, one built by analogy with a form of Sc₃NiPt₂, in space group P-3m1, lies 15 meV per atom below the crystal."]}, "run_times": {"this_property": ["r²SCAN single point with electric field gradients (6 atoms, 3,888 k-points): 50 s on 4 vCPUs (Intel Xeon).", "r²SCAN single point with electric field gradients on a coarser k-mesh as a check (6 atoms, 1,920 k-points): 48 s on 4 vCPUs (Intel Xeon).", "r²SCAN single point (6 atoms, 864 k-points): 24 s on 4 vCPUs (AMD EPYC).", "Together these used 8.1 vCPU-minutes."]}}